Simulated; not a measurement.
{"formula": "K3B3O4(OH)4·2H2O", "space_group": "Cmc2_1", "property": "elastic stiffness", "method": {"name": "r²SCAN, from the stresses under strains of about 1% with the atoms relaxed, at 0 K", "program": "dft", "known_error": "In our tests of r²SCAN on semiconductors and insulators without moments, the bulk modulus was typically 6% from the measured one (167 crystals), and the shear modulus 4%, mostly too high (57)."}, "notes": ["The constants are the independent ones, in Voigt's notation, with x along a and y in the plane of a and b.", "The first three moduli are a polycrystal's, as Hill's means of Reuss's and Voigt's bounds, and they give the sound speeds and the Debye temperature. The hydrostatic bulk modulus is a single crystal's, in the limit of zero pressure. The minimum conductivity is Cahill's estimate of what vibrations alone would carry in the same solid fully disordered, at high temperature, and isn't the crystal's.", "An elastically stable crystal can still have unstable vibrations.", "The remaining notes are on the crystal's structure and ground state.", "The gap in r²SCAN is typically 20 to 30% too narrow, by our tests."], "structure": {"cell": {"a": 13.612, "b": 7.797, "c": 8.989}, "sites": [["K", "4a", 0, 0.0623, 0], ["K", "8b", 0.2116, 0.4519, 0.0077], ["H", "8b", 0.0776, 0.272, 0.5356], ["H", "8b", 0.1007, 0.2225, 0.7596], ["H", "8b", 0.1601, 0.0484, 0.77], ["H", "8b", 0.2321, 0.2184, 0.2403], ["B", "4a", 0, 0.4779, 0.7421], ["B", "8b", 0.092, 0.2522, 0.3052], ["O", "4a", 0, 0.1685, 0.2745], ["O", "4a", 0, 0.3115, 0.697], ["O", "8b", 0.0882, 0.438, 0.2657], ["O", "8b", 0.1249, 0.2319, 0.4616], ["O", "8b", 0.1592, 0.1672, 0.8077], ["O", "8b", 0.169, 0.1677, 0.2122]], "relaxed_in": "r²SCAN", "starting_structure": "a measured one from the Crystallography Open Database"}, "values": {"bulk_modulus_GPa": 37.6, "shear_modulus_GPa": 15.2, "young_modulus_GPa": 40.2, "poisson_ratio": 0.32, "elastically_stable": true, "elastic_constants_GPa": {"C11": 73.1, "C12": 29.8, "C13": 27.9, "C22": 65.3, "C23": 18.5, "C33": 54.0, "C44": 9.5, "C55": 12.2, "C66": 19.4}, "density_g_per_cm3": 2.21, "hydrostatic_bulk_modulus_GPa": 36.8, "bulk_modulus_bounds_GPa": [36.8, 38.3], "shear_modulus_bounds_GPa": [14.4, 16.0], "universal_anisotropy_index": 0.57, "bulk_over_shear_modulus": 2.47, "young_moduli_along_x_y_z_GPa": [51.7, 52.0, 42.4], "linear_compressibilities_along_x_y_z_per_TPa": [4.98, 9.44, 12.7], "longitudinal_sound_speed_km_per_s": 5.11, "transverse_sound_speed_km_per_s": 2.62, "mean_sound_speed_km_per_s": 2.94, "debye_temperature_K": 407, "minimum_lattice_thermal_conductivity_W_per_m_K": 1.2}, "measured": ["Measured on K3B3O6(H2O)4 (phase not stated): density 2.24 g/cm³ (single crystal, X-ray density).", "Measured on K3B3O6(H2O)4 (phase not stated): density 2.25 g/cm³ (single crystal, 298 K, directly measured density)."], "ground_state": {"method": "r²SCAN", "program": "dft", "energy_above_hull_meV_per_atom": 0, "magnetic_order": "none"}, "run_times": {"this_property": ["r²SCAN relaxation in a fixed cell for the elastic constants, 7 runs (48 atoms, 48 k-points): from 22 s (4 steps) to 65 s (7 steps) on 16 vCPUs (AMD EPYC), summing to 5.4 min."]}}